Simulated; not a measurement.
{"formula": "KNa2CuF6", "space_group": "P2_1/c", "property": "Bader charges", "method": {"name": "r²SCAN, with Bader's analysis of the density", "program": "our DFT code", "known_error": "In our tests on over 100 crystals, our DFT code's and VASP's mean charges of an element differed by 0.01 e in the median, and by about 0.3 e at most, in perchlorates, where our DFT code's match a calculation with all the electrons."}, "notes": ["A Bader charge is not an oxidation state: in a salt it's usually smaller, and in an alloy it also counts how the atoms share the space.", "Our own script averages the atoms' charges, and gives any maximum of the density on a bond between two like atoms of a non-metal or metalloid to those atoms.", "The remaining notes are on the crystal's structure and ground state.", "r²SCAN can choose the wrong magnetic order, or give one to a crystal that really has none."], "caution": "The crystal's structure or ground state is in some doubt; see the notes after the results.", "values": {"mean_charges_e": {"K": 0.9, "Na": 0.91, "Cu": 1.75, "F": -0.74}, "mean_basin_volumes_Å3": {"K": 19.5, "Na": 8.6, "Cu": 7.0, "F": 15.4}}, "structure": {"cell": {"a": 5.563, "b": 6.081, "c": 9.76, "beta": 123.83}, "sites": [["K", "2a", 0, 0, 0], ["Na", "4e", 0.2126, 0.0253, 0.7161], ["Cu", "2d", 0.5, 0, 0.5], ["F", "4e", 0.1911, 0.1486, 0.483], ["F", "4e", 0.2297, 0.7272, 0.8677], ["F", "4e", 0.4366, 0.1428, 0.3088]], "relaxed_in": "r²SCAN", "starting_structure": "a calculated one from the Alexandria database"}, "ground_state": {"method": "r²SCAN", "program": "our DFT code", "energy_above_hull_meV_per_atom": 46, "magnetic_order": "ferromagnetic", "kind_of_order_is_decided_in_this_method": false}, "notes_on_the_results": {"notes": ["The remaining notes are on the crystal's structure and ground state.", "The magnetic order is undecided, since the lowest states are too close to rank with confidence.", "The gap depends on the order: in r²SCAN and on the same k-points, another state, with opposed spins and no net moment, has a gap that is 0.05 eV wider.", "Without a U, the gap in r²SCAN of a compound with moments on an open d shell can be several times too narrow."]}, "run_times": {"this_property": ["Our DFT code, r²SCAN single point with Bader charges (20 atoms, 160 k-points, spin-polarised): 33 s on 16 vCPUs (Intel Xeon)."]}}